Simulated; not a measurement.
{"formula": "CeFe4P12", "space_group": "Im-3", "property": "orbital make-up of the electronic states", "method": {"name": "r²SCAN, with Löwdin's projections of the states", "program": "our DFT code", "known_error": "In our tests on 61 crystals, our DFT code and VASP agreed within 0.05 eV on a centre and 1 point on a share nine times in ten, but another choice of orbitals often changes a share by 10 to 60% of itself, and typically moves a centre by 0.1 eV, or by 0.3 for an early metal's d and 0.7 for a metal's p."}, "notes": ["Our DFT code projects the states on free atoms' orbitals, made orthogonal by Löwdin's method, and our own script averages over energy, so counts and shares are approximate.", "A shell's centre is the mean energy of the middle 80% of its filled states, over all its element's atoms, and its marks are the means around their 10% and 90% points. Its count includes its share of the bonds, so a formally empty shell has one too.", "Energies are from the valence-band top, and states are counted down to −12 eV, or −17 for Ce 5d and P 3p. A shell may have gaps between its marks, so its centre is a mean and needn't be a level. Weight in a distant band can pull a mark far out, and the centre too.", "The shares of the highest filled and the lowest empty state are means over any states that are degenerate with them. Those within 0.3 eV can differ, since a flatter band nearby can outweigh that state.", "The rest of the states lies in shells that aren't named, such as most elements' outer s, or in no orbital, as between the atoms. Most metals' empty p shells aren't projected on, so their neighbours' counts and shares take in part of that weight.", "The d shell of Ce is wide enough to take in part of the neighbours' states, so its weight in the filled states can be too high.", "These states are calculated without spin–orbit coupling, which would split Ce 4f.", "The remaining notes are on the crystal's structure and ground state.", "r²SCAN leaves the 4f electron of trivalent Ce at the Fermi level, which can make an insulator a metal. A partly filled 4f shell has several states in r²SCAN, and a calculation can end in one that is up to 0.1 eV per atom above the lowest."], "structure": {"cell": {"a": 7.761}, "sites": [["Ce", "2a", 0, 0, 0], ["Fe", "8c", 0.25, 0.25, 0.25], ["P", "24g", 0, 0.151, 0.3513]], "relaxed_in": "r²SCAN", "starting_structure": "a calculated one from the Materials Project"}, "values": {"filled_shells": {"Ce 5d": {"electrons_per_atom": 2.5, "centre_eV": -4.77, "lower_mark_eV": null, "upper_mark_eV": -1.1}, "Ce 4f": {"electrons_per_atom": 1.2, "centre_eV": -1.07, "lower_mark_eV": -3.5, "upper_mark_eV": -0.4}, "Fe 3d": {"electrons_per_atom": 7.1, "centre_eV": -1.68, "lower_mark_eV": -4.4, "upper_mark_eV": -0.6}, "P 3p": {"electrons_per_atom": 3.4, "centre_eV": -4.13, "lower_mark_eV": -9.3, "upper_mark_eV": -1.2}}, "shares_within_0.3_eV_of_the_valence_band_top_percent": {"Fe 3d": 47, "P 3p": 26, "Ce 4f": 22, "Ce 5d": 1, "the rest": 5}, "shares_within_0.3_eV_of_the_conduction_band_bottom_percent": {"Ce 4f": 88, "Fe 3d": 6, "P 3p": 4, "the rest": 2}, "shares_of_the_highest_filled_state_percent": {"Fe 3d": 84, "P 3p": 13, "the rest": 3}, "shares_of_the_lowest_empty_state_percent": {"Ce 4f": 81, "Fe 3d": 10, "P 3p": 5, "the rest": 3}}, "ground_state": {"method": "r²SCAN", "program": "our DFT code", "energy_above_hull_meV_per_atom": 0, "magnetic_order": "none"}, "notes_on_the_results": {"notes": ["Part of Ce 5d lies far down, among the s bands, which pull its lower mark down to −11.5 eV, so that isn't given as a value.", "The remaining notes are on the crystal's structure and ground state.", "At its size, the gap in r²SCAN is typically 20 to 40% too narrow, by our tests, and can be under half the real one."]}, "run_times": {"this_property": ["Our DFT code, r²SCAN single point with density of states (17 atoms, 6×6×6 k-mesh, 10×10×10 k-mesh for the density of states): 15 s on 16 vCPUs (AMD EPYC)."]}}